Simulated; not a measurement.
{"formula": "CuNb2Te4", "space_group": "Pm", "property": "electric field gradients and quadrupole couplings", "method": {"name": "r²SCAN", "program": "dft", "known_error": "In our tests on 74 crystals, 83 quadrupole couplings of various elements lay typically 10% from the measured ones, and within 25% four times in five, though small ones can be far off."}, "notes": ["The gradients are for atoms at rest. Vzz is the tensor's principal value of largest size. A coupling is the size of eQVzz/h, for the isotope's tabulated quadrupole moment Q (Stone, IAEA, INDC(NDS)-0833, 2021). A site's number counts its element's sites in the structure's order.", "Spin–orbit coupling is left out, which can move the gradients at and beside Te. In our tests it moved some heavy elements' by next to nothing, and Bi's in Bi₂Se₃ by over half."], "caution": "Some of these results are doubtful; see the notes after them.", "structure": {"cell": {"a": 6.758, "b": 3.698, "c": 7.337, "beta": 107.8}, "sites": [["Cu", "1a", 0, 0, 0], ["Nb", "1a", 0.2182, 0, 0.4219], ["Nb", "1b", 0.5843, 0.5, 0.4101], ["Te", "1a", 0.402, 0, 0.1285], ["Te", "1a", 0.8988, 0, 0.6325], ["Te", "1b", 0.4102, 0.5, 0.7008], ["Te", "1b", 0.9022, 0.5, 0.2061]], "relaxed_in": "r²SCAN", "starting_structure": "a calculated one from the Materials Project"}, "values": {"sites": {"Cu": {"Vzz_1e21_V_per_m2": -1.4, "asymmetry": 0.07, "Vzz_axis": "at 18° to its shortest bond (to Te)", "isotope": "63Cu", "quadrupole_coupling_size_MHz": 7.46, "highest_NQR_line_MHz": 3.73}, "Nb1": {"Vzz_1e21_V_per_m2": -3.57, "asymmetry": 0.93, "isotope": "93Nb", "quadrupole_coupling_size_MHz": 27.7, "highest_NQR_line_MHz": 4.27}, "Nb2": {"Vzz_1e21_V_per_m2": 4.68, "asymmetry": 0.53, "isotope": "93Nb", "quadrupole_coupling_size_MHz": 36.2, "highest_NQR_line_MHz": 5.89}, "Te1": {"Vzz_1e21_V_per_m2": -5.92, "asymmetry": 0.36}, "Te2": {"Vzz_1e21_V_per_m2": -11.1, "asymmetry": 0.85}, "Te3": {"Vzz_1e21_V_per_m2": 8.67, "asymmetry": 0.82}, "Te4": {"Vzz_1e21_V_per_m2": 15.5, "asymmetry": 0.45}}}, "ground_state": {"method": "r²SCAN", "program": "dft", "energy_above_hull_meV_per_atom": 33, "magnetic_order": "none"}, "notes_on_the_results": {"notes": ["By Löwdin's projections, Cu's d orbitals hold 9.78 electrons, and dxy + dx²−y² − (dxz + dyz)/2 − dz² is +0.06, with z along the axis of Vzz. These counts move charge from anions to cations, so they compare only between sites with like neighbours, and to about 0.03 electron. A positive imbalance makes Vzz more positive, but uneven p orbitals, which aren't counted, often outweigh it.", "At Nb1, Nb2, Te1, Te2, Te3 and Te4, a coarser mesh of k-points may change the gradient by up to a quarter, or by 0.04 × 10²¹ V/m² where it is small.", "Where the asymmetry is near 1, Vzz's sign and axis say little."]}, "run_times": {"this_property": ["r²SCAN single point with electric field gradients, 2 runs (7 atoms): 27 s (1,080 k-points) and 45 s (2,288 k-points) on 16 vCPUs (AMD EPYC).", "r²SCAN single point (7 atoms, 490 k-points): 63 s on 4 vCPUs (AMD EPYC).", "Together these used 23 vCPU-minutes."]}}